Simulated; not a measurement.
{"formula": "BaSrTa2O7", "space_group": "Immm", "property": "shifts of the vibrations at Γ with pressure", "method": {"name": "harmonic modes at Γ, from force constants by perturbation theory in r²SCAN, in cells with 2% less and more volume, with the shape and atoms relaxed", "program": "The DFT code, with our own scripts for the modes and their slopes", "known_error": "In our tests on 14 insulators without moments, half of 62 measured slopes, all under 10 cm⁻¹ per GPa, were met within 0.4, and nine in ten within 1.1."}, "notes": ["A Grüneisen parameter is −d ln ν/d ln V, and a slope is that times the frequency over the bulk modulus, both at zero pressure and 0 K.", "In our tests, two codes' Grüneisen parameters differed by up to 0.15 for lines above 170 cm⁻¹, and mostly by up to 0.4 for those from 90 to 150, and none under 90 was compared. For a line near 90 cm⁻¹ that pressure softens fast, they were −5.9 and −4.4.", "Polar modes are taken at their transverse frequencies.", "The values leave out spin–orbit coupling.", "The remaining notes are on the crystal's structure and ground state.", "The gap in r²SCAN is typically 20 to 30% too narrow, by our tests."], "structure": {"cell": {"a": 3.993, "b": 7.838, "c": 20.294}, "sites": [["Ba", "4i", 0, 0, 0.2378], ["Sr", "2a", 0, 0, 0], ["Sr", "2d", 0.5, 0, 0.5], ["Ta", "8l", 0, 0.2519, 0.3972], ["O", "4h", 0, 0.2129, 0.5], ["O", "4i", 0, 0, 0.3877], ["O", "4j", 0.5, 0, 0.0795], ["O", "8l", 0, 0.2464, 0.0924], ["O", "8l", 0, 0.2964, 0.3072]], "relaxed_in": "r²SCAN", "starting_structure": "a measured one from the Crystallography Open Database"}, "values": {"highest_mode_slope_cm-1_per_GPa": 4.7, "highest_mode_gruneisen_parameter": 0.66, "least_gruneisen_parameter_of_modes_from_50_cm-1": 0.15, "modes": [{"frequency_cm-1": 61, "symmetry": "B2g", "allowed_in": "Raman", "gruneisen_parameter": 3.0, "slope_cm-1_per_GPa": 1.5, "kinetic_energy_and_motion": "Ta 85%"}, {"frequency_cm-1": 66, "symmetry": "Au", "allowed_in": "neither Raman nor infrared", "gruneisen_parameter": 4.0, "slope_cm-1_per_GPa": 2.1, "kinetic_energy_and_motion": "Ta 99%"}, {"frequency_cm-1": 66, "symmetry": "B1g", "allowed_in": "Raman", "gruneisen_parameter": 3.7, "slope_cm-1_per_GPa": 2.0, "kinetic_energy_and_motion": "Ta 99%"}, {"frequency_cm-1": 71, "symmetry": "B3u", "allowed_in": "infrared", "gruneisen_parameter": 3.0, "slope_cm-1_per_GPa": 1.7, "kinetic_energy_and_motion": "Ba 68%, Ta 25%"}, {"frequency_cm-1": 75, "symmetry": "Ag", "allowed_in": "Raman", "gruneisen_parameter": 5.8, "slope_cm-1_per_GPa": 3.6, "kinetic_energy_and_motion": "Ba 95%"}, {"frequency_cm-1": 76, "symmetry": "B3g", "allowed_in": "Raman", "gruneisen_parameter": 1.8, "slope_cm-1_per_GPa": 1.1, "kinetic_energy_and_motion": "Ta 92%"}, {"frequency_cm-1": 80, "symmetry": "B2u", "allowed_in": "infrared", "gruneisen_parameter": 3.0, "slope_cm-1_per_GPa": 2.0, "kinetic_energy_and_motion": "Ba 61%, Sr 19%, Ta 16%"}, {"frequency_cm-1": 91, "symmetry": "B1u", "allowed_in": "infrared", "gruneisen_parameter": 5.3, "slope_cm-1_per_GPa": 4.0, "kinetic_energy_and_motion": "Ba 53%, Sr 23%"}, {"frequency_cm-1": 91, "symmetry": "B2g", "allowed_in": "Raman", "gruneisen_parameter": 2.5, "slope_cm-1_per_GPa": 1.8, "kinetic_energy_and_motion": "Ba 85%"}, {"frequency_cm-1": 92, "symmetry": "B3g", "allowed_in": "Raman", "gruneisen_parameter": 1.1, "slope_cm-1_per_GPa": 0.8, "kinetic_energy_and_motion": "Ta 58%, Ba 38%"}, {"frequency_cm-1": 104, "symmetry": "B1u", "allowed_in": "infrared", "gruneisen_parameter": 1.6, "slope_cm-1_per_GPa": 1.4, "kinetic_energy_and_motion": "Sr 68%, Ba 23%"}, {"frequency_cm-1": 108, "symmetry": "B2u", "allowed_in": "infrared", "gruneisen_parameter": 1.1, "slope_cm-1_per_GPa": 1.0, "kinetic_energy_and_motion": "Sr 40%, Ta 36%"}, {"frequency_cm-1": 117, "symmetry": "B3u", "allowed_in": "infrared", "gruneisen_parameter": 1.8, "slope_cm-1_per_GPa": 1.7, "kinetic_energy_and_motion": "Sr 80%, O 17%"}, {"frequency_cm-1": 127, "symmetry": "B3u", "allowed_in": "infrared", "gruneisen_parameter": 3.0, "slope_cm-1_per_GPa": 3.2, "kinetic_energy_and_motion": "Sr 61%, Ta 20%, O 16%"}, {"frequency_cm-1": 133, "symmetry": "B2u", "allowed_in": "infrared", "gruneisen_parameter": 1.6, "slope_cm-1_per_GPa": 1.7, "kinetic_energy_and_motion": "Sr 64%, Ta 34%"}, {"frequency_cm-1": 136, "symmetry": "B3g", "allowed_in": "Raman", "gruneisen_parameter": 2.6, "slope_cm-1_per_GPa": 3.0, "kinetic_energy_and_motion": "Ba 54%, Ta 26%, O 21%"}, {"frequency_cm-1": 137, "symmetry": "Ag", "allowed_in": "Raman", "gruneisen_parameter": 1.5, "slope_cm-1_per_GPa": 1.7, "kinetic_energy_and_motion": "Ta 81%, O 19%"}, {"frequency_cm-1": 164, "symmetry": "B1u", "allowed_in": "infrared", "gruneisen_parameter": 1.3, "slope_cm-1_per_GPa": 1.7, "kinetic_energy_and_motion": "Sr 71%, Ta 24%"}, {"frequency_cm-1": 167, "symmetry": "B3u", "allowed_in": "infrared", "gruneisen_parameter": 3.7, "slope_cm-1_per_GPa": 5.1, "kinetic_energy_and_motion": "O 59%, Sr 36%"}, {"frequency_cm-1": 176, "symmetry": "B2u", "allowed_in": "infrared", "gruneisen_parameter": 2.78, "slope_cm-1_per_GPa": 4.0, "kinetic_energy_and_motion": "O 63%, Sr 26%"}, {"frequency_cm-1": 187, "symmetry": "B2g", "allowed_in": "Raman", "gruneisen_parameter": 1.57, "slope_cm-1_per_GPa": 2.4, "kinetic_energy_and_motion": "O 99%"}, {"frequency_cm-1": 189, "symmetry": "Ag", "allowed_in": "Raman", "gruneisen_parameter": 1.64, "slope_cm-1_per_GPa": 2.5, "kinetic_energy_and_motion": "O 65%, Ta 34%"}, {"frequency_cm-1": 191, "symmetry": "B2u", "allowed_in": "infrared", "gruneisen_parameter": 1.78, "slope_cm-1_per_GPa": 2.8, "kinetic_energy_and_motion": "O 36%, Sr 31%, Ta 31%"}, {"frequency_cm-1": 209, "symmetry": "B1u", "allowed_in": "infrared", "gruneisen_parameter": 0.6, "slope_cm-1_per_GPa": 1.0, "kinetic_energy_and_motion": "Ta 44%, O 38%, Sr 18%"}, {"frequency_cm-1": 209, "symmetry": "Ag", "allowed_in": "Raman", "gruneisen_parameter": 2.29, "slope_cm-1_per_GPa": 3.9, "kinetic_energy_and_motion": "O 61%, Ta 36%"}, {"frequency_cm-1": 211, "symmetry": "B3g", "allowed_in": "Raman", "gruneisen_parameter": 1.32, "slope_cm-1_per_GPa": 2.3, "kinetic_energy_and_motion": "O 91%"}, {"frequency_cm-1": 240, "symmetry": "B1g", "allowed_in": "Raman", "gruneisen_parameter": 3.13, "slope_cm-1_per_GPa": 6.2, "kinetic_energy_and_motion": "O 99%"}, {"frequency_cm-1": 242, "symmetry": "B1u", "allowed_in": "infrared", "gruneisen_parameter": 1.64, "slope_cm-1_per_GPa": 3.3, "kinetic_energy_and_motion": "O 92%"}, {"frequency_cm-1": 245, "symmetry": "B3u", "allowed_in": "infrared", "gruneisen_parameter": 1.26, "slope_cm-1_per_GPa": 2.5, "kinetic_energy_and_motion": "O 92%"}, {"frequency_cm-1": 246, "symmetry": "B2u", "allowed_in": "infrared", "gruneisen_parameter": 0.88, "slope_cm-1_per_GPa": 1.8, "kinetic_energy_and_motion": "O 96%"}, {"frequency_cm-1": 258, "symmetry": "Au", "allowed_in": "neither Raman nor infrared", "gruneisen_parameter": 1.83, "slope_cm-1_per_GPa": 3.9, "kinetic_energy_and_motion": "O 100%"}, {"frequency_cm-1": 279, "symmetry": "B3g", "allowed_in": "Raman", "gruneisen_parameter": 1.7, "slope_cm-1_per_GPa": 3.9, "kinetic_energy_and_motion": "O 98%"}, {"frequency_cm-1": 284, "symmetry": "B2g", "allowed_in": "Raman", "gruneisen_parameter": 2.05, "slope_cm-1_per_GPa": 4.8, "kinetic_energy_and_motion": "O 98%"}, {"frequency_cm-1": 288, "symmetry": "Ag", "allowed_in": "Raman", "gruneisen_parameter": 0.98, "slope_cm-1_per_GPa": 2.3, "kinetic_energy_and_motion": "O 98%"}, {"frequency_cm-1": 302, "symmetry": "B1u", "allowed_in": "infrared", "gruneisen_parameter": 0.83, "slope_cm-1_per_GPa": 2.0, "kinetic_energy_and_motion": "O 97%"}, {"frequency_cm-1": 304, "symmetry": "B3g", "allowed_in": "Raman", "gruneisen_parameter": 0.83, "slope_cm-1_per_GPa": 2.1, "kinetic_energy_and_motion": "O 85%"}, {"frequency_cm-1": 315, "symmetry": "B2u", "allowed_in": "infrared", "gruneisen_parameter": 0.89, "slope_cm-1_per_GPa": 2.3, "kinetic_energy_and_motion": "O 97%"}, {"frequency_cm-1": 318, "symmetry": "Ag", "allowed_in": "Raman", "gruneisen_parameter": 0.81, "slope_cm-1_per_GPa": 2.1, "kinetic_energy_and_motion": "O 93%"}, {"frequency_cm-1": 323, "symmetry": "B3u", "allowed_in": "infrared", "gruneisen_parameter": 0.86, "slope_cm-1_per_GPa": 2.3, "kinetic_energy_and_motion": "O 98%"}, {"frequency_cm-1": 329, "symmetry": "B1u", "allowed_in": "infrared", "gruneisen_parameter": 0.15, "slope_cm-1_per_GPa": 0.4, "kinetic_energy_and_motion": "O 76%, Ta 19%"}, {"frequency_cm-1": 337, "symmetry": "B1g", "allowed_in": "Raman", "gruneisen_parameter": 1.35, "slope_cm-1_per_GPa": 3.7, "kinetic_energy_and_motion": "O 100%"}, {"frequency_cm-1": 340, "symmetry": "B2g", "allowed_in": "Raman", "gruneisen_parameter": 0.66, "slope_cm-1_per_GPa": 1.8, "kinetic_energy_and_motion": "O 100%"}, {"frequency_cm-1": 342, "symmetry": "B3u", "allowed_in": "infrared", "gruneisen_parameter": 0.79, "slope_cm-1_per_GPa": 2.2, "kinetic_energy_and_motion": "O 98%"}, {"frequency_cm-1": 359, "symmetry": "B2u", "allowed_in": "infrared", "gruneisen_parameter": 0.18, "slope_cm-1_per_GPa": 0.5, "kinetic_energy_and_motion": "O 84%"}, {"frequency_cm-1": 372, "symmetry": "B1u", "allowed_in": "infrared", "gruneisen_parameter": 0.31, "slope_cm-1_per_GPa": 1.0, "kinetic_energy_and_motion": "O 68%, Ta 30%"}, {"frequency_cm-1": 405, "symmetry": "Ag", "allowed_in": "Raman", "gruneisen_parameter": 0.41, "slope_cm-1_per_GPa": 1.4, "kinetic_energy_and_motion": "O 84%, Ta 16%"}, {"frequency_cm-1": 432, "symmetry": "Ag", "allowed_in": "Raman", "gruneisen_parameter": 0.37, "slope_cm-1_per_GPa": 1.3, "kinetic_energy_and_motion": "O 89%"}, {"frequency_cm-1": 444, "symmetry": "B1u", "allowed_in": "infrared", "gruneisen_parameter": 0.73, "slope_cm-1_per_GPa": 2.6, "kinetic_energy_and_motion": "O 96%"}, {"frequency_cm-1": 483, "symmetry": "Ag", "allowed_in": "Raman", "gruneisen_parameter": 0.56, "slope_cm-1_per_GPa": 2.2, "kinetic_energy_and_motion": "O 94%"}, {"frequency_cm-1": 506, "symmetry": "B3g", "allowed_in": "Raman", "gruneisen_parameter": 1.4, "slope_cm-1_per_GPa": 5.8, "kinetic_energy_and_motion": "O 100%; stretches Ta–O"}, {"frequency_cm-1": 515, "symmetry": "Au", "allowed_in": "neither Raman nor infrared", "gruneisen_parameter": 1.8, "slope_cm-1_per_GPa": 7.6, "kinetic_energy_and_motion": "O 100%; stretches Ta–O"}, {"frequency_cm-1": 542, "symmetry": "B1g", "allowed_in": "Raman", "gruneisen_parameter": 1.51, "slope_cm-1_per_GPa": 6.7, "kinetic_energy_and_motion": "O 100%; stretches Ta–O"}, {"frequency_cm-1": 546, "symmetry": "B2g", "allowed_in": "Raman", "gruneisen_parameter": 1.42, "slope_cm-1_per_GPa": 6.4, "kinetic_energy_and_motion": "O 100%; stretches Ta–O"}, {"frequency_cm-1": 548, "symmetry": "B1u", "allowed_in": "infrared", "gruneisen_parameter": 1.22, "slope_cm-1_per_GPa": 5.5, "kinetic_energy_and_motion": "O 97%; stretches Ta–O"}, {"frequency_cm-1": 562, "symmetry": "B3g", "allowed_in": "Raman", "gruneisen_parameter": 1.22, "slope_cm-1_per_GPa": 5.6, "kinetic_energy_and_motion": "O 100%; stretches Ta–O"}, {"frequency_cm-1": 565, "symmetry": "B3u", "allowed_in": "infrared", "gruneisen_parameter": 1.29, "slope_cm-1_per_GPa": 6.0, "kinetic_energy_and_motion": "O 100%; stretches Ta–O"}, {"frequency_cm-1": 575, "symmetry": "B2u", "allowed_in": "infrared", "gruneisen_parameter": 1.09, "slope_cm-1_per_GPa": 5.2, "kinetic_energy_and_motion": "O 100%; stretches Ta–O"}, {"frequency_cm-1": 654, "symmetry": "B2u", "allowed_in": "infrared", "gruneisen_parameter": 1.1, "slope_cm-1_per_GPa": 5.9, "kinetic_energy_and_motion": "O 94%; stretches Ta–O"}, {"frequency_cm-1": 691, "symmetry": "B3g", "allowed_in": "Raman", "gruneisen_parameter": 1.08, "slope_cm-1_per_GPa": 6.1, "kinetic_energy_and_motion": "O 95%; stretches Ta–O"}, {"frequency_cm-1": 776, "symmetry": "B1u", "allowed_in": "infrared", "gruneisen_parameter": 0.86, "slope_cm-1_per_GPa": 5.4, "kinetic_energy_and_motion": "O 98%; stretches Ta–O"}, {"frequency_cm-1": 813, "symmetry": "Ag", "allowed_in": "Raman", "gruneisen_parameter": 0.74, "slope_cm-1_per_GPa": 4.9, "kinetic_energy_and_motion": "O 93%; stretches Ta–O"}, {"frequency_cm-1": 863, "symmetry": "B3g", "allowed_in": "Raman", "gruneisen_parameter": 0.67, "slope_cm-1_per_GPa": 4.8, "kinetic_energy_and_motion": "O 100%; stretches Ta–O"}, {"frequency_cm-1": 864, "symmetry": "B2u", "allowed_in": "infrared", "gruneisen_parameter": 0.66, "slope_cm-1_per_GPa": 4.7, "kinetic_energy_and_motion": "O 99%; stretches Ta–O"}], "bulk_modulus_GPa": 122, "percent_change_of_axes_for_1_percent_of_volume": {"a": 0.17, "b": 0.2, "c": 0.62}}, "ground_state": {"method": "r²SCAN", "program": "dft", "energy_above_hull_meV_per_atom": 0, "magnetic_order": "none"}, "notes_on_the_results": {"notes": ["A separate calculation of its harmonic spectrum, by frozen waves, found no imaginary mode at its own wavevectors."]}, "run_times": {"this_property": ["r²SCAN relaxation in a fixed cell, 6 runs (22 atoms, 120 k-points): from 17 s (3 steps) to 24 s (5 steps) on 16 vCPUs (AMD EPYC), summing to 2.0 min.", "r²SCAN DFPT Γ-point phonons with their ground state, 3 runs (22 atoms, 36 k-points): 34 to 40 s each on 16 vCPUs (AMD EPYC), summing to 1.8 min.", "Together these used 61 vCPU-minutes."]}}